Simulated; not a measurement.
{"guest": "I", "face": "Al₃Ta(110)", "about": "I in place of Al, from the face inwards. That bears on whether it gathers at the face of a growing film of Al3Ta, or is buried in it. The face was cut from the crystal with a = 3.85, c = 8.55 Å, with Al outermost.", "method": "Plane-wave PAW DFT in VASP 6.6.1, with its usual datasets at 450 eV. rev-vdW-DF2 made the structures, from the proposals of the learned potential PET-MAD. RPBE, BEEF-vdW and r²SCAN+rVV10 are single points on those, with all lengths scaled to each one's own lattice. The face is an ideal one, in a small cell with no other defect, and energies are electronic unless they say otherwise. The slab is Al42Ta12, 10.8 Å thick with its lowest 18 atoms held, in a cell of 0.70 nm² by 24.4 Å. Its k-mesh is 3×3 for structures and 4×4 shifted for energies, which are extrapolated from a Gaussian smearing of 0.2 eV, and have a dipole correction. The slab's runs have no spin, and each state was tested for a magnet from one start in rev-vdW-DF2. Against rev-vdW-DF2's, lengths are +0.9% in RPBE, +0.2% in BEEF-vdW, -0.5% in r²SCAN+rVV10. The guest is counted from HI less ½ H2, in the gas, and the atom that it replaces from solid Al, which needn't be in equilibrium with this compound.", "search": "One Al atom was replaced in each of 4 of its planes, which belong to 2 unlike sublattices. Energies are compared within each. At each site, PET-MAD relaxed 32 starts up to 1.5 Å off the site, and DFT the lowest one or two that stayed within 2.4 Å of it and left the other atoms on theirs. Any structure in which whole planes of the film had slid was set aside, even if lower, since these values are for the unfaulted film. The guest may be lower between the atoms, on top of the face, or where a neighbour has filled the site, none of which is sought here, and nor is any barrier.", "known_errors": ["Our check against measurements, mostly quoted ones, had only lone atoms in pure metals, with no halogen and only two on a lattice site. It added the interstitials' zero-point energies. For the deepest H's energy against the enthalpy of solution in the bulk, in 14 cases (H), rev-vdW-DF2 was off by a mean 0.11 eV (24% of their mean size), and by 21% in the changes between them, which met our mark. The first figure is 42% in RPBE, 52% in BEEF-vdW and 23% in r²SCAN+rVV10. For the face's state against the deepest, beside the enthalpy of segregation, in 15 cases (C, S, Si and H), rev-vdW-DF2 was off by a mean 0.29 eV (23% of their mean size), and by 56% in the changes between them, which missed our mark. The first figure is 25% in RPBE, 25% in BEEF-vdW and 30% in r²SCAN+rVV10. Those on a lattice site were off by 0.70 eV (50%) and 0.75 eV (79%), against measurements that we had marked beforehand as weak.", "In random samples, the differences between a case's states and tops moved by a mean 0.01 eV (1% of their mean size) and at most 0.10 eV, in 174 cases, with two more k-points each way in rev-vdW-DF2. Lone atoms' formation energies then moved by a mean 0.01 eV (1% of their mean size) and at most 0.14 eV, in 171 cases. The Bader charges' grid wasn't tested.", "Our DFT code, a second code with its own datasets, differed on the energies between states and tops by a mean 0.02 eV (1% of their mean size) and at most 0.14 eV, in 122 cases, and in r²SCAN+rVV10 by a mean 0.02 eV (1% of their mean size) and at most 0.15 eV, in 122 cases. It didn't repeat the formation energies.", "On lattice sites, a larger slab moved those differences in rev-vdW-DF2 by a mean 0.11 eV (13% of their mean size) and at most 0.53 eV, in 18 cases, and the formation energies by a mean 0.09 eV (5% of their mean size) and at most 0.59 eV, in 20 cases.", "Between the atoms, a larger slab moved those differences in rev-vdW-DF2 by a mean 0.08 eV (4% of their mean size) and at most 0.37 eV, in 9 cases, and the formation energies by a mean 0.05 eV (4% of their mean size) and at most 0.20 eV, in 9 cases.", "With three times the starts, on the same potential, 1 of 119 states and 1 of 15 tops were new or over 0.05 eV lower."], "sites": [{"site_under_the_outermost_atoms_Å": 0.0, "sublattice": "A", "the_guest_lies": "beside or over the vacancy, rather than in it", "formation_energy_eV": {"rev-vdW-DF2": -0.5, "RPBE": -0.01, "BEEF-vdW": -0.32, "r²SCAN+rVV10": -0.31, "range": "0.49 eV, 172% of their mean size", "signs": "too near zero to tell"}, "energy_over_that_at_5.3_Å_eV": {"rev-vdW-DF2": -4.32, "RPBE": -4.6, "BEEF-vdW": -4.64, "r²SCAN+rVV10": -4.76, "range": "0.44 eV, 10% of their mean size", "signs": "agree"}, "in_rev-vdW-DF2": {"move_off_the_site_Å": 2.09, "height_over_the_clean_face's_outermost_atoms_Å": 1.57, "nearest_neighbours_Å": {"Al": [2.61], "Ta": [3.1]}, "bader_charge_e": -0.65, "largest_move_of_a_film_atom_Å": 0.24, "it_and_its_neighbours_Å": "I 0.00 0.00 1.57; Al 0.97 1.83 -0.01; Ta -1.28 0.38 -1.22"}}, {"site_under_the_outermost_atoms_Å": 1.1, "sublattice": "B", "the_guest_lies": "beside or over the vacancy, rather than in it", "formation_energy_eV": {"rev-vdW-DF2": 1.59, "RPBE": 2.2, "BEEF-vdW": 1.94, "r²SCAN+rVV10": 1.9, "range": "0.61 eV, 32% of their mean size", "signs": "agree"}, "energy_over_that_at_4.0_Å_eV": {"rev-vdW-DF2": -2.73, "RPBE": -2.84, "BEEF-vdW": -2.88, "r²SCAN+rVV10": -3.05, "range": "0.32 eV, 11% of their mean size", "signs": "agree"}, "in_rev-vdW-DF2": {"move_off_the_site_Å": 1.56, "height_over_the_clean_face's_outermost_atoms_Å": 0.51, "nearest_neighbours_Å": {"Al": [2.84, 2.84, 2.84, 2.85], "Ta": [3.11, 3.12]}, "bader_charge_e": -0.83, "largest_move_of_a_film_atom_Å": 0.27, "it_and_its_neighbours_Å": "I 0.00 0.00 0.51; Al 2.39 1.46 -0.01; Al -2.39 1.46 -0.01; Al 2.39 -1.46 -0.01; Al -2.39 -1.46 -0.01; Ta 0.00 2.59 -1.22; Ta 0.00 -2.60 -1.22"}}, {"site_under_the_outermost_atoms_Å": 4.0, "sublattice": "B", "the_guest_lies": "in the site", "formation_energy_eV": {"rev-vdW-DF2": 4.32, "RPBE": 5.05, "BEEF-vdW": 4.81, "r²SCAN+rVV10": 4.95, "range": "0.73 eV, 15% of their mean size", "signs": "agree"}, "in_rev-vdW-DF2": {"move_off_the_site_Å": 0.1, "height_over_the_clean_face's_outermost_atoms_Å": -3.87, "nearest_neighbours_Å": {"Ta": [2.7, 2.76, 2.76, 2.82], "Al": [2.94, 2.94, 2.94, 2.94, 3.0, 3.0, 3.0, 3.0]}, "bader_charge_e": -1.02, "largest_move_of_a_film_atom_Å": 0.13, "it_and_its_neighbours_Å": "I 0.00 0.00 -3.87; Ta 0.00 0.00 -1.17; Ta 0.00 2.76 -3.94; Ta 0.00 -2.76 -3.94; Ta 0.00 0.00 -6.69; Al 2.23 1.40 -2.55; Al 2.23 -1.40 -2.55; Al -2.23 -1.40 -2.55; Al -2.23 1.40 -2.55; Al 2.21 1.39 -5.35; Al 2.21 -1.39 -5.35; Al -2.21 1.39 -5.35; Al -2.21 -1.39 -5.35"}}, {"site_under_the_outermost_atoms_Å": 5.3, "sublattice": "A", "the_guest_lies": "in the site", "formation_energy_eV": {"rev-vdW-DF2": 3.83, "RPBE": 4.59, "BEEF-vdW": 4.32, "r²SCAN+rVV10": 4.46, "range": "0.76 eV, 18% of their mean size", "signs": "agree"}, "in_rev-vdW-DF2": {"move_off_the_site_Å": 0.11, "height_over_the_clean_face's_outermost_atoms_Å": -5.23, "nearest_neighbours_Å": {"Ta": [2.82, 2.82, 2.87, 2.87], "Al": [2.84, 2.87, 2.87, 2.89, 3.03, 3.03, 3.06, 3.06]}, "bader_charge_e": -1.0, "largest_move_of_a_film_atom_Å": 0.3, "it_and_its_neighbours_Å": "I 0.00 0.00 -5.23; Ta 2.13 -1.33 -3.94; Ta -2.13 1.33 -3.94; Al 0.00 0.00 -8.07; Ta -2.13 -1.33 -6.61; Ta 2.13 1.33 -6.61; Al 0.00 -2.87 -5.31; Al 0.00 2.87 -5.31; Al 0.00 0.00 -2.34; Al -2.31 -1.41 -3.86; Al 2.31 1.41 -3.86; Al -2.28 1.40 -6.72; Al 2.28 -1.40 -6.72"}}], "doubts": ["Some of these results are doubtful; see the notes after them."], "notes_on_the_results": {"doubts": ["The state at 1.1 Å isn't the lowest that was found. A structure with the guest over 2.4 Å from the site lies 0.74 eV lower, in rev-vdW-DF2 on the structures' mesh, and such structures weren't sought for themselves."]}, "run_times": ["rev-vdW-DF2 single points on a crystal at several volumes in VASP, 2 runs (1 to 4 atoms): 364 to 444 s each on 16 vCPUs (AMD EPYC).", "RPBE single points on a crystal at several volumes in VASP, 2 runs (1 to 4 atoms): 19 to 73 s each on 16 vCPUs (AMD EPYC).", "BEEF-vdW single points on a crystal at several volumes in VASP, 2 runs (1 to 4 atoms): 347 to 571 s each on 16 vCPUs (AMD EPYC).", "r²SCAN+rVV10 single points on a crystal at several volumes in VASP, 2 runs (1 to 4 atoms): 100 to 232 s each on 16 vCPUs (AMD EPYC).", "a search with the learned potential PET-MAD, 5 runs (54 atoms): 39 to 64 s each on 16 vCPUs (AMD EPYC, Intel Xeon).", "rev-vdW-DF2 relaxation of a slab in VASP, with the learned potential PET-MAD choosing the steps, 7 runs (54 atoms): 358 to 485 s each on 16 vCPUs (AMD EPYC, Intel Xeon).", "rev-vdW-DF2 single point on a slab in VASP, with Bader's charges by critic2, 5 runs (54 atoms): 283 to 412 s each on 16 vCPUs (AMD EPYC, Intel Xeon).", "RPBE, BEEF-vdW and r²SCAN+rVV10 single points on a slab in VASP, 5 runs (54 atoms): 1,087 to 2,927 s each on 16 vCPUs (AMD EPYC, Intel Xeon).", "rev-vdW-DF2 test for spin in VASP, 5 runs (54 atoms): 838 to 4,722 s each on 16 vCPUs (AMD EPYC, Intel Xeon).", "rev-vdW-DF2 relaxation of a molecule, and its single points in four functionals, in VASP, 2 runs (2 atoms): 132 to 291 s each on 16 vCPUs (AMD EPYC, Intel Xeon)."]}